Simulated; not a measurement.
{"formula": "CsAl(NH2)4", "space_group": "P4/n", "property": "lattice thermal conductivity", "of": {"temperature_K": 600}, "method": {"name": "the phonons' Boltzmann equation with three-phonon, four-phonon and isotope scattering, and wave-like tunnelling between branches, on forces from r²SCAN+rVV10", "program": "The DFT code, phono3py 4.13 and FourPhonon 1.3, with our own scripts for the force constants", "known_error": "In our tests near 300 K, some in PBEsol, crystals that were too anharmonic for this method or had imaginary modes came out at 0.3 to 4 times the measured value."}, "notes": ["Wavevectors q are in the reciprocal axes of the conventional cell.", "The remaining notes are on the crystal's structure and ground state.", "The gap in r²SCAN+rVV10 is typically 20 to 30% too narrow, by our tests."], "caution": "Some of these results are doubtful; see the notes after them.", "values": {"conductivity_W_per_m_K": null}, "structure": {"origin_choice": 2, "cell": {"a": 7.392, "c": 5.208}, "sites": [["Cs", "2c", 0.25, 0.25, 0.2486], ["Al", "2a", 0.25, 0.75, 0], ["N", "8g", 0.0763, 0.6696, 0.2284], ["H", "8g", 0.0341, 0.4101, 0.7958], ["H", "8g", 0.0702, 0.7279, 0.4043]], "relaxed_in": "r²SCAN+rVV10", "starting_structure": "a calculated one from the Materials Project"}, "ground_state": {"method": "r²SCAN+rVV10", "program": "dft", "energy_above_hull_meV_per_atom": 0, "magnetic_order": "none"}, "notes_on_the_results": {"notes": ["The conductivity isn't settled, since at 600 K the calculated widths of its phonons are on average 95.9% of their frequencies, counting none as over 100%, and we trust this perturbation theory only up to 8%. Without four-phonon scattering, whose calculated rates are unsure once they are so high, the mean width would be 23.4%. The fitted force constants give no imaginary phonon.", "The solution itself came to 3.73 W/(m K), as a mean over directions. That and the figures below may be far off, and count as no values. In our tests, crystals that were too anharmonic mostly came out at 0.4 to 0.9 times their measured conductivities, but CuI at 4 times. The force constants were fitted to the forces in 50 randomly displaced supercells, with Born charges found by perturbation theory with r²SCAN.", "By direction, the solution came to 3.21 W/(m K) in the plane of a and b, and 4.79 along c.", "The heat capacity is 2.78 MJ/(m³ K). In displacements as large as classical thermal motion's, the cubic forces are 27% of the harmonic ones. The strongest bonds set that figure, which says little of a loosely held atom. Over all the modes, most of which carry little heat, the phonons' widths are on average 95.9% of their frequencies, and would be 23.4% without four-phonon scattering. Four-phonon collisions make 88% of the scattering of those that carry the heat.", "Half of the heat is carried by phonons below 26 cm⁻¹, and nine tenths below 50, in a spectrum that reaches 3556 and whose widest gap runs from 1607 to 3457. Half is carried by free paths of over 0.78 nm, in modes that hold 0.20% of the heat capacity. Half is carried by phonons that are faster than 2.0 km/s, and half by those that live longer than 0.36 ps. These medians follow whichever modes still carry the heat, so more scattering can raise them.", "By frequency, in steps of 20 cm⁻¹ from zero, the shares of the heat are 27, 57, 7, 0, 2, 1 and 1%, with 5% above 140. By branch, counted from the lowest at each wavevector, the first 6 carry 34, 38, 18, 1, 1 and 0%, and the other 78 together 8%.", "These are the 8 modes with the largest shares of the heat on this mesh of 225 wavevectors, each with its number of equivalent wavevectors, its frequency, speed and lifetime, and their joint share: branch 2 at q = (1/5, 0, 0), ×4, 20 cm⁻¹, 2.4 km/s, 0.91 ps, 13.0%; branch 1 at q = (1/5, 0, 0), ×4, 19 cm⁻¹, 2.0 km/s, 0.91 ps, 9.5%; branch 3 at q = (1/5, 0, 0), ×4, 32 cm⁻¹, 3.3 km/s, 0.28 ps, 8.0%; branch 2 at q = (1/5, 1/5, 0), ×4, 27 cm⁻¹, 1.9 km/s, 0.86 ps, 6.7%; branch 1 at q = (1/5, 1/5, 0), ×4, 26 cm⁻¹, 2.3 km/s, 0.56 ps, 6.4%; branch 2 at q = (1/5, 0, 1/9), ×8, 26 cm⁻¹, 2.1 km/s, 0.27 ps, 4.8%; branch 2 at q = (1/5, 1/5, 1/9), ×8, 30 cm⁻¹, 2.2 km/s, 0.26 ps, 4.5%; branch 1 at q = (1/5, 1/5, 1/9), ×8, 27 cm⁻¹, 1.6 km/s, 0.40 ps, 3.8%. The modes nearest Γ also stand for the longer waves that the mesh misses, so their shares, and those of the lowest frequencies, depend on the mesh. The four-phonon rates are sampled at random, so the lifetime and share of a mode that is scattered mostly that way can be far off.", "It would be 6% higher without four-phonon scattering, the same with one isotope of each element, and the same by relaxation times. Tunnelling between modes gives 99% of it, or 3.7 W/(m K), which is left out of the shares of the heat above. In grains of 100 nm, whose walls scatter every phonon, it is 3.73 W/(m K), or 100% as much. Of the heat in those grains, tunnelling aside, half is carried below 26 cm⁻¹ and nine tenths below 51, and the lowest three branches carry 90%. With the bulk crystal's tunnelling, the conductivity within such a grain is 3.21 W/(m K) along a, 3.21 along b and 4.79 along c. Tunnelling isn't calculated again for the mean values without four-phonon scattering, with one isotope of each element and in grains, but is held at 3.7 W/(m K).", "By the fitted force constants, the lowest optical mode at Γ is 50 cm⁻¹, moving the atoms mostly perpendicular to c, with 89% of its kinetic energy on Cs; and the lowest mode of the waves that double the cell, at A, is 36 cm⁻¹, moving the atoms mostly along c, with 93% of its kinetic energy on Cs. Under 40 cm⁻¹ the fit can be off by tens of cm⁻¹, and can hide a weak instability.", "At 600 K its phonons are strongly damped. Heat then also shifts their frequencies, which is left out, and can change the value by a third or more. The widths and the four-phonon share may be too high, and the conductivity too low, since the crystal has stiff bonds, with phonons up to 3556 cm⁻¹, and where such bonds swing, as in a molecular ion, this method can overstate four-phonon scattering. Hydrogen's zero-point motion is large, and its effect on the force constants is left out. In our test, r²SCAN gave LiH 1.5 times its measured conductivity, and NaH 3 times a pressed pellet's.", "A separate calculation of its harmonic spectrum, by frozen waves, found no imaginary mode at its own wavevectors."]}, "run_times": {"this_property": ["Drawing of randomly displaced supercells: 2 s on 4 vCPUs (AMD EPYC).", "r²SCAN+rVV10 single point, 54 runs: from 5 s (84 atoms, 4 k-points) to 19 s (140 atoms, 2×2×2 k-mesh) on 16 vCPUs (AMD EPYC), summing to 9.1 min.", "r²SCAN DFPT permittivity and Born charges with their ground state (28 atoms, 45 k-points, further k-points of its own for the field's response): 12 s on 16 vCPUs (AMD EPYC).", "phono3py and FourPhonon, phonon Boltzmann transport with three-phonon scattering and randomly sampled four-phonon processes, after a fit of force constants to given forces (28 atoms, 225 three-phonon q-points): 3.8 min on 16 vCPUs (AMD EPYC).", "Together these used 3.5 vCPU-hours."]}}